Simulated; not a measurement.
{"formula": "GdZnSn2", "space_group": "P4/nmm", "property": "orbital make-up of the electronic states", "method": {"name": "r²SCAN, with Löwdin's projections of the states", "program": "our DFT code", "known_error": "In our tests on 61 crystals, our DFT code and VASP agreed within 0.05 eV on a centre and 1 point on a share nine times in ten, but another choice of orbitals often changes a share by 10 to 60% of itself, and typically moves a centre by 0.1 eV, or by 0.3 for an early metal's d and 0.7 for a metal's p."}, "notes": ["Our DFT code projects the states on free atoms' orbitals, made orthogonal by Löwdin's method, and our own script averages over energy, so counts and shares are approximate.", "A shell's centre is the mean energy of the middle 80% of its filled states, over all its element's atoms, and its marks are the means around their 10% and 90% points. Its count includes its share of the bonds, so a formally empty shell has one too.", "In our tests against measurement (in arXiv:1505.05245 and arXiv:2007.11150), r²SCAN put the d states of Zn and Cd 1.6 to 3.2 eV too high.", "r²SCAN puts Gd's filled 4f states about 3 eV too high, and its empty ones too low.", "Energies are from the Fermi level, and states are counted down to −12 eV, or −17 for Gd 5d, Zn 3d, Sn 5s and Sn 5p. A shell may have gaps between its marks, so its centre is a mean and needn't be a level. Weight in a distant band can pull a mark far out, and the centre too.", "Densities of states are of both spins, and are converged to about 5%, except beside narrow peaks and in dips. Those at the Fermi level are averaged over about 0.1 eV, so beside a steep edge they take in its tail.", "The rest of the states lies in shells that aren't named, such as most elements' outer s, or in no orbital, as between the atoms. Most metals' empty p shells aren't projected on, so their neighbours' counts and shares take in part of that weight.", "The d shell of Gd is wide enough to take in part of the neighbours' states, so its weight in the filled states and at the Fermi level can be too high.", "These states are calculated without spin–orbit coupling, which would split Gd 4f and Sn 5p.", "The remaining notes are on the crystal's structure and ground state.", "r²SCAN puts grey tin, the reference for Sn, about 0.1 eV per atom too far below white tin, the metal (against the real difference in Mehl et al., arXiv:2010.07168). So a metal's formation energy can be about 0.1 eV too high for each Sn atom, as our fit to measured intermetallics also finds, with a wide scatter. That changes its energy above the hull only where elemental Sn is a competing phase.", "r²SCAN can choose the wrong magnetic order in a metal."], "structure": {"origin_choice": 2, "cell": {"a": 4.356, "c": 9.943}, "sites": [["Gd", "2c", 0.25, 0.25, 0.2481], ["Zn", "2a", 0.75, 0.25, 0], ["Sn", "2b", 0.75, 0.25, 0.5], ["Sn", "2c", 0.25, 0.25, 0.825]], "relaxed_in": "r²SCAN", "starting_structure": "a calculated one from the Open Quantum Materials Database"}, "values": {"filled_shells": {"Gd 5d": {"electrons_per_atom": 2.5, "centre_eV": -2.33, "lower_mark_eV": -7.2, "upper_mark_eV": -0.4}, "Gd 4f": {"electrons_per_atom": 7.0, "centre_eV": -5.45, "lower_mark_eV": -5.5, "upper_mark_eV": -5.4}, "Zn 3d": {"electrons_per_atom": 10.0, "centre_eV": -7.72, "lower_mark_eV": -8.1, "upper_mark_eV": -7.4}, "Sn 5s": {"electrons_per_atom": 1.5, "centre_eV": -7.29, "lower_mark_eV": -9.4, "upper_mark_eV": -3.3}, "Sn 5p": {"electrons_per_atom": 2.9, "centre_eV": -2.58, "lower_mark_eV": -6.4, "upper_mark_eV": -0.6}}, "states_at_the_fermi_level_per_eV_per_atom": 0.36, "mean_states_per_eV_per_atom_in_ranges_from_the_fermi_level": {"−1.5 to 0 eV": 0.51, "−0.3 to 0 eV": 0.44, "0 to 0.3 eV": 0.34, "0 to 1.5 eV": 0.48}, "shares_at_the_fermi_level_percent": {"Sn 5p": 46, "Gd 5d": 37, "Sn 5s": 5, "Gd 4f": 3, "Zn 3d": 1, "the rest": 9}, "states_at_the_fermi_level_per_eV_per_atom_of_its_element": {"Gd 5d": 0.53, "Gd 4f": 0.044, "Zn 3d": 0.009, "Sn 5s": 0.034, "Sn 5p": 0.34}}, "ground_state": {"method": "r²SCAN", "program": "our DFT code", "energy_above_hull_meV_per_atom": 23, "magnetic_order": "antiferromagnetic"}, "notes_on_the_results": {"notes": ["Within 1.5 eV of the Fermi level the density of states, per eV and atom and averaged over about 0.1 eV, is highest (3.05) at the upper end of that range. Within 1.5 eV of the Fermi level it is lowest (0.25) at +0.45 eV."]}, "run_times": {"this_property": ["Our DFT code, r²SCAN single point with density of states (16 atoms, 144 k-points, 847-point k-mesh for the density of states, spin-polarised): 2.1 min on 16 vCPUs (AMD EPYC)."]}}